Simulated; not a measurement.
{"formula": "Ba2NbVO6", "space_group": "I4/mmm", "property": "infrared spectrum", "method": {"name": "r²SCAN+U (U = 1 eV on V), from the harmonic vibrations at Γ and the Born charges, with those charges from Berry phases, and with the electronic permittivity in HSE06", "program": "dft", "known_error": "In our tests of r²SCAN on 200 measured infrared and Raman lines of 41 crystals, half of the frequencies were within 1.6% and nine in ten within 7%, soft ones worst, but no intensity was compared with a measurement; none of those tests was on a magnet."}, "notes": ["In our tests HSE06's electronic permittivity was 5% below the measured one in MnO, and 7 to 25% below PBEsol+U's in four oxides.", "By symmetry, the optical modes are 2A1g + 2B1g + B2g + 3Eg, seen in Raman spectra alone; 4A2u + 5Eu, seen in infrared spectra alone; and A2g + B1u, seen in neither.", "Only a few kinds of bond are examined in naming a mode's motion, so it may also stretch others.", "The lines are at their harmonic, transverse frequencies. Stability away from Γ wasn't calculated. Intensities are areas, averaged over directions and for a mole of the formula as it's written. A relative one has the largest as 100, and is null where symmetry forbids the line. Brackets give the direction of the field that is absorbed. Only the main shares of the kinetic energy are given.", "The remaining notes are on the crystal's structure and ground state.", "In our tests on oxides, the gap in r²SCAN with a U missed measured ones by 0.5 eV on average, and was about as often too wide as too narrow.", "r²SCAN+U can choose the wrong magnetic order, or give one to a crystal that really has none."], "caution": "The crystal's structure or ground state is in some doubt; see the notes after the results.", "values": {"infrared_active_lines": 9, "strongest_line_cm-1": 216, "its_intensity_km_per_mol": 6542, "total_intensity_km_per_mol": 14840, "highest_polar_longitudinal_frequency_cm-1": 713, "lines": [{"frequency_cm-1": 125, "symmetry": "Eg", "relative_intensity": null, "raman_active": true, "kinetic_energy": "Ba 100%"}, {"frequency_cm-1": 126, "symmetry": "B1g", "relative_intensity": null, "raman_active": true, "kinetic_energy": "Ba 100%"}, {"frequency_cm-1": 152, "symmetry": "Eu (⊥ c)", "relative_intensity": 9, "raman_active": false, "kinetic_energy": "Ba 46%, O 24%, Nb 19%"}, {"frequency_cm-1": 157, "symmetry": "A2g", "relative_intensity": null, "raman_active": false, "kinetic_energy": "O 100%"}, {"frequency_cm-1": 158, "symmetry": "A2u (∥ c)", "relative_intensity": 4, "raman_active": false, "kinetic_energy": "Ba 47%, O 24%, Nb 19%"}, {"frequency_cm-1": 167, "symmetry": "Eg", "relative_intensity": null, "raman_active": true, "kinetic_energy": "O 100%"}, {"frequency_cm-1": 216, "symmetry": "Eu (⊥ c)", "relative_intensity": 100, "raman_active": false, "kinetic_energy": "O 66%, V 20%"}, {"frequency_cm-1": 305, "symmetry": "Eu (⊥ c)", "relative_intensity": 27, "raman_active": false, "kinetic_energy": "O 90%"}, {"frequency_cm-1": 311, "symmetry": "B1u", "relative_intensity": null, "raman_active": false, "kinetic_energy": "O 100%"}, {"frequency_cm-1": 317, "symmetry": "A2u (∥ c)", "relative_intensity": 5, "raman_active": false, "kinetic_energy": "V 77%, Nb 15%", "motion": "stretches V–O"}, {"frequency_cm-1": 336, "symmetry": "A2u (∥ c)", "relative_intensity": 36, "raman_active": false, "kinetic_energy": "O 54%, Nb 44%"}, {"frequency_cm-1": 345, "symmetry": "Eu (⊥ c)", "relative_intensity": 0, "raman_active": false, "kinetic_energy": "V 57%, Nb 41%"}, {"frequency_cm-1": 412, "symmetry": "Eg", "relative_intensity": null, "raman_active": true, "kinetic_energy": "O 100%"}, {"frequency_cm-1": 424, "symmetry": "B1g", "relative_intensity": null, "raman_active": true, "kinetic_energy": "O 100%"}, {"frequency_cm-1": 481, "symmetry": "B2g", "relative_intensity": null, "raman_active": true, "kinetic_energy": "O 100%", "motion": "stretches Nb–O and V–O"}, {"frequency_cm-1": 497, "symmetry": "Eu (⊥ c)", "relative_intensity": 29, "raman_active": false, "kinetic_energy": "O 99%", "motion": "stretches Nb–O and V–O"}, {"frequency_cm-1": 503, "symmetry": "A2u (∥ c)", "relative_intensity": 16, "raman_active": false, "kinetic_energy": "O 95%", "motion": "stretches Nb–O"}, {"frequency_cm-1": 547, "symmetry": "A1g", "relative_intensity": null, "raman_active": true, "kinetic_energy": "O 100%", "motion": "stretches Nb–O and V–O"}, {"frequency_cm-1": 759, "symmetry": "A1g", "relative_intensity": null, "raman_active": true, "kinetic_energy": "O 100%", "motion": "stretches Nb–O and V–O"}]}, "structure": {"cell": {"a": 5.687, "c": 8.216}, "sites": [["Ba", "4d", 0, 0.5, 0.25], ["Nb", "2a", 0, 0, 0], ["V", "2b", 0, 0, 0.5], ["O", "4e", 0, 0, 0.2429], ["O", "8h", 0.2498, 0.2498, 0]], "relaxed_in": "r²SCAN+U (U = 1 eV on V)", "starting_structure": "a calculated one from the Materials Project"}, "ground_state": {"method": "r²SCAN+U", "program": "dft", "energy_above_hull_meV_per_atom": 0, "magnetic_order": "antiferromagnetic"}, "notes_on_the_results": {"notes": ["The Born charges, as means over directions and each element's atoms, are 2.79 for Ba, 7.57 for Nb, 4.35 for V and −2.92 for O. A line's dipole needn't follow from the mean Born charges, since their principal values run from 3.17 to 4.94 for V and from −5.16 to −1.77 for O.", "The remaining notes are on the crystal's structure and ground state.", "The lowest calculated mixture of competing phases rests on the fitted energy of V, with which that metal's compounds are usually off by 0.1 eV for each of its atoms, and seldom by over 0.3. Alloys and other metal-rich compounds of V are left out in r²SCAN+U, and one of them might lower the mixture."]}, "run_times": {"this_property": ["r²SCAN+U finite-difference Γ-point phonons with their ground state (20 atoms, 150 k-points, spin-polarised): 5.8 min on 16 vCPUs (AMD EPYC).", "r²SCAN+U single point with Berry-phase polarisation, 13 runs (20 atoms, 245 k-points, spin-polarised): 10 s to 1.9 min each on 16 vCPUs (AMD EPYC), summing to 8.1 min.", "HSE06 single point (20 atoms, 36 k-points, spin-polarised): 3.6 min on 16 vCPUs (AMD EPYC).", "HSE06 DFPT permittivity and Born charges with their ground state (20 atoms, 36 k-points, further k-points of its own for the field's response, spin-polarised): 3.4 min on 32 vCPUs (AMD EPYC).", "Together these used 6.5 vCPU-hours."]}}